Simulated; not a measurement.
{"formula": "CaC2O4", "space_group": "Pmna", "property": "band gap", "method": {"name": "HSE06, without phonons or spin–orbit coupling, but for the values that name the coupling", "program": "dft"}, "notes": ["HSE06's band edges were sought on its k-mesh, at points where the ground state's bands lie at or near their edges, and where its own levels pointed to a narrower gap. So a place that symmetry doesn't fix is usually taken from those bands, and is only rough.", "Coordinates of k are in the reciprocal axes of the conventional cell."], "caution": "The crystal's structure or ground state is in some doubt; see the notes after the results.", "values": {"band_gap_eV": 4.93, "gap_type": "indirect", "valence_top_at": "Γ", "conduction_bottom_at": "near k = (0.35, 0.5, 0.01)", "least_direct_gap_eV": 5.0, "least_direct_gap_at": "Γ", "band_gap_with_spin_orbit_eV": 4.93}, "structure": {"cell": {"a": 7.375, "b": 6.198, "c": 9.56}, "sites": [["Ca", "4h", 0, 0.0911, 0.1797], ["C", "4e", 0.3943, 0, 0], ["C", "4h", 0, 0.4335, 0.9307], ["O", "4h", 0, 0.2311, 0.9459], ["O", "4h", 0, 0.4667, 0.182], ["O", "8i", 0.1815, 0.0502, 0.3872]], "relaxed_in": "r²SCAN", "starting_structure": "a calculated one from the Materials Project"}, "ground_state": {"method": "r²SCAN", "program": "dft", "energy_above_hull_meV_per_atom": 70, "band_gap_eV": 3.59, "magnetic_order": "none"}, "notes_on_the_results": {"notes": ["Spin–orbit coupling doesn't change the gap in r²SCAN on this structure, and so is taken not to change HSE06's.", "The remaining notes are on the crystal's structure and ground state.", "The crystal's relaxation began in space group P2/m with 28 atoms in the primitive cell, and ended within 0.03 Å of the higher symmetry of space group Pmna.", "Learned potentials relaxed some other structures of this formula and put them higher, and DFT didn't calculate them, so one may still be lower."], "on_the_method": {"known_error": "In our tests on crystals other than halides to which it gave 4 to 6 eV, HSE06 missed 14 measured band gaps by 0.4 eV on average, nearly always too narrow, and 28 edges of absorption by as much, either way."}}, "run_times": {"this_property": ["HSE06 single point with band energies (28 atoms, 12 k-points, bands at 1 k-point): 18 s on 16 vCPUs (AMD EPYC).", "r²SCAN+SOC single point with band energies (28 atoms, 24 k-points, with a search for the band edges over many further k-points): 19 s on 16 vCPUs (AMD EPYC).", "Together these used 9.9 vCPU-minutes.", "Of these, the runs added for a study of the band edges with spin–orbit coupling (methods run: r²SCAN+SOC) used 5.1 vCPU-minutes.", "A calculation may also rest on runs that weren't added for it."]}}